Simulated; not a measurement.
{"series": "H replaced by F (1/4 for each (1×1) cell), on H-ended (100) faces of the class: group IV", "what_changes": "the material, and with it the slab's cell and thickness", "about": "These values are gathered from the members' own records, and the series may have further members that aren't given here. A pair of members is compared in the methods that have both. The methods disagree on it if two put it in opposite orders, each by more than any stated margin, and it's otherwise too close to tell if one is within that margin. Signs are counted likewise. A percentage is null where the mean size is within the margin. Agreement between methods doesn't show that they're right.", "quantities": [{"quantity": "the mean energy of H(surface) + HF(g) → F(surface) + H₂(g), in eV", "methods_and_checks": ["r²SCAN+rVV10, on the lowest structures that a search on learned potentials and DFT's relaxations found. A mean or a change counts from the starting surface. RPBE, rev-vdW-DF2 and HSE06 are single points on the r²SCAN+rVV10 structures and lattice, and of those only rev-vdW-DF2 has dispersion. The cell keeps the untreated lattice, so a modified layer can be strained. Energies have no zero-point, thermal or spin–orbit terms, and none is a barrier. Against measurements, r²SCAN+rVV10 overbound atoms on metals by a mean 12% of their bonds (28% for halogens), where RPBE erred by 5%, and its shifts of levels were off by 38%. Both missed our marks. No binding energy was checked on a semiconductor."], "members": [{"member": "Ge(100)-(2×1), with one H on each dimer atom, at 1.6 per nm²", "note": "The added atoms lie on the surface, and break none of its back bonds.", "r²SCAN+rVV10": -0.39, "RPBE": -0.29, "rev-vdW-DF2": -0.39, "HSE06": -0.2}, {"member": "Si(100)-(2×1), with one H on each dimer atom, at 1.7 per nm²", "note": "The added atoms lie on the surface, and break none of its back bonds.", "r²SCAN+rVV10": -1.02, "RPBE": -0.85, "rev-vdW-DF2": -0.98, "HSE06": -0.83}, {"member": "Si₀.₅Ge₀.₅(100)-(2×1), with one H on each dimer atom, at 1.6 per nm²", "note": "The added atoms lie on the surface, and break none of its back bonds.", "r²SCAN+rVV10": -1.04, "RPBE": -0.86, "rev-vdW-DF2": -1.0, "HSE06": -0.85}, {"member": "diamond(100)-(2×1), with one H on each dimer atom, at 4.0 per nm²", "note": "The added atoms lie on the surface, and break none of its back bonds.", "r²SCAN+rVV10": 0.66, "RPBE": 0.85, "rev-vdW-DF2": 0.65, "HSE06": 0.86}], "agreement": {"margin": 0.03, "all methods": {"on_each_member's_sign": {"agree": 4, "disagree": 0}, "on_each_pair's_order": {"agree": 5, "disagree": 0, "too_close_to_tell": 1}}, "RPBE against r²SCAN+rVV10": {"on_each_member's_sign": {"agree": 4, "disagree": 0}, "on_each_pair's_order": {"agree": 5, "disagree": 0, "too_close_to_tell": 1}, "mean_difference": 0.16, "mean_absolute_difference_as_percent_of_the_mean_size": 20.6, "mean_absolute_difference_in_changes_between_members_as_percent_of_their_mean_size": 4.9}, "rev-vdW-DF2 against r²SCAN+rVV10": {"on_each_member's_sign": {"agree": 4, "disagree": 0}, "on_each_pair's_order": {"agree": 5, "disagree": 0, "too_close_to_tell": 1}, "mean_difference": 0.0175, "mean_absolute_difference_as_percent_of_the_mean_size": 2.9, "mean_absolute_difference_in_changes_between_members_as_percent_of_their_mean_size": 3.3}, "HSE06 against r²SCAN+rVV10": {"on_each_member's_sign": {"agree": 4, "disagree": 0}, "on_each_pair's_order": {"agree": 5, "disagree": 0, "too_close_to_tell": 1}, "mean_difference": 0.193, "mean_absolute_difference_as_percent_of_the_mean_size": 24.8, "mean_absolute_difference_in_changes_between_members_as_percent_of_their_mean_size": 0.5}}}, {"quantity": "the rise of the vacuum level over the slab's inside, in eV", "methods_and_checks": ["r²SCAN+rVV10, on the lowest structures that a search on learned potentials and DFT's relaxations found. A mean or a change counts from the starting surface. RPBE, rev-vdW-DF2 and HSE06 are single points on the r²SCAN+rVV10 structures and lattice, and of those only rev-vdW-DF2 has dispersion. The cell keeps the untreated lattice, so a modified layer can be strained. Energies have no zero-point, thermal or spin–orbit terms, and none is a barrier. Against measurements, r²SCAN+rVV10 overbound atoms on metals by a mean 12% of their bonds (28% for halogens), where RPBE erred by 5%, and its shifts of levels were off by 38%. Both missed our marks. No binding energy was checked on a semiconductor."], "members": [{"member": "Ge(100)-(2×1), with one H on each dimer atom, at 1.6 per nm²", "r²SCAN+rVV10": 0.59, "RPBE": 0.56, "rev-vdW-DF2": 0.57, "HSE06": 0.62}, {"member": "Si(100)-(2×1), with one H on each dimer atom, at 1.7 per nm²", "r²SCAN+rVV10": 0.39, "RPBE": 0.36, "rev-vdW-DF2": 0.37, "HSE06": 0.41}, {"member": "Si₀.₅Ge₀.₅(100)-(2×1), with one H on each dimer atom, at 1.6 per nm²", "r²SCAN+rVV10": 0.35, "RPBE": 0.32, "rev-vdW-DF2": 0.33, "HSE06": 0.38}, {"member": "diamond(100)-(2×1), with one H on each dimer atom, at 4.0 per nm²", "r²SCAN+rVV10": 1.21, "RPBE": 1.16, "rev-vdW-DF2": 1.17, "HSE06": 1.28}], "agreement": {"margin": 0.03, "all methods": {"on_each_member's_sign": {"agree": 4, "disagree": 0}, "on_each_pair's_order": {"agree": 5, "disagree": 0, "too_close_to_tell": 1}}, "RPBE against r²SCAN+rVV10": {"on_each_member's_sign": {"agree": 4, "disagree": 0}, "on_each_pair's_order": {"agree": 6, "disagree": 0}, "mean_difference": -0.035, "mean_absolute_difference_as_percent_of_the_mean_size": 5.5, "mean_absolute_difference_in_changes_between_members_as_percent_of_their_mean_size": 2.2}, "rev-vdW-DF2 against r²SCAN+rVV10": {"on_each_member's_sign": {"agree": 4, "disagree": 0}, "on_each_pair's_order": {"agree": 6, "disagree": 0}, "mean_difference": -0.025, "mean_absolute_difference_as_percent_of_the_mean_size": 3.9, "mean_absolute_difference_in_changes_between_members_as_percent_of_their_mean_size": 2.2}, "HSE06 against r²SCAN+rVV10": {"on_each_member's_sign": {"agree": 4, "disagree": 0}, "on_each_pair's_order": {"agree": 5, "disagree": 0, "too_close_to_tell": 1}, "mean_difference": 0.0375, "mean_absolute_difference_as_percent_of_the_mean_size": 5.9, "mean_absolute_difference_in_changes_between_members_as_percent_of_their_mean_size": 5.4}}}]}